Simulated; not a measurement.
{"formula": "Ba2Fe2Si2C", "space_group": "C2/m", "property": "electric field gradients and quadrupole couplings", "method": {"name": "r²SCAN", "program": "dft", "known_error": "In our tests on 74 crystals, none a known magnet or with a U, 83 quadrupole couplings lay typically 10% from the measured ones, but small ones can be far off, and in four salts with nearly degenerate d orbitals Fe's Mössbauer splittings were mostly 1.6 to 3 times too large."}, "notes": ["The gradients are for atoms at rest. Vzz is the tensor's principal value of largest size. A coupling is the size of eQVzz/h, for the isotope's tabulated quadrupole moment Q (Stone, IAEA, INDC(NDS)-0833, 2021).", "The gradients are those of the magnetic state, whose order, uneven filling of the orbitals or slight distortion can give a site a gradient or an asymmetry that the structure's symmetry forbids. Where it makes a site's atoms differ, the largest is given. An NQR line leaves out the hyperfine field of that order, which would split it.", "The remaining notes are on the crystal's structure and ground state.", "r²SCAN puts the magnetic metals Cr, Fe and Co too low in energy beside many of their compounds, so one that has been made can seem unstable, most of all where that element is among its competing phases.", "r²SCAN can give a metal moments that are too large, or that the real one lacks, and can choose the wrong order."], "caution": "Some of these results are doubtful; see the notes after them.", "values": {"sites": {"Ba": {"Vzz_1e21_V_per_m2": 3.4, "asymmetry": 0.63, "Vzz_axis": "towards a neighbouring Si", "isotope": "137Ba", "quadrupole_coupling_size_MHz": 19.4, "highest_NQR_line_MHz": 10.3}, "Fe": {"Vzz_1e21_V_per_m2": -4.15, "asymmetry": 0.22}, "Si": {"Vzz_1e21_V_per_m2": 2.65, "asymmetry": 0.75}, "C": {"Vzz_1e21_V_per_m2": -3.19, "asymmetry": 0.24}}}, "structure": {"cell": {"a": 11.505, "b": 4.146, "c": 7.723, "beta": 124.62}, "sites": [["Ba", "4i", 0.4435, 0, 0.6866], ["Fe", "4i", 0.1763, 0, 0.0657], ["Si", "4i", 0.2156, 0, 0.8029], ["C", "2a", 0, 0, 0]], "relaxed_in": "r²SCAN", "starting_structure": "a calculated one from the Alexandria database"}, "ground_state": {"method": "r²SCAN", "program": "dft", "energy_above_hull_meV_per_atom": 158, "magnetic_order": "antiferromagnetic"}, "notes_on_the_results": {"notes": ["At Fe, Si and C, a coarser mesh of k-points may change the gradient by up to a quarter, or by 0.04 × 10²¹ V/m² where it is small."]}, "run_times": {"this_property": ["r²SCAN single point with electric field gradients, 2 runs (7 atoms, spin-polarised): 81 s (1,200 k-points) and 3.0 min (2,673 k-points) on 16 vCPUs (AMD EPYC)."]}}